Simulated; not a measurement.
{"formula": "CsSbO2", "space_group": "C2/c", "property": "lattice thermal conductivity", "of": {"temperature_K": 300}, "method": {"name": "the phonons' Boltzmann equation with three-phonon, four-phonon and isotope scattering, and wave-like tunnelling between branches, on forces from r²SCAN", "program": "The DFT code, phono3py 4.13 and FourPhonon 1.3, with our own scripts for the force constants", "known_error": "In our test of r²SCAN near 300 K on 7 crystals with such strongly damped phonons, it was typically a factor of 1.4 from the measured value, and mostly too low."}, "notes": ["The conductivity is a mean over directions, for the perfect lattice as it is at 0 K, whether or not that survives to this temperature.", "The force constants were fitted to the forces in 178 randomly displaced supercells, with Born charges found by perturbation theory with r²SCAN.", "The strongest bonds set the cubic forces' share, which says little of a loosely held atom.", "The carriers' medians are weighted by the heat that each mode carries, and that of the free path needn't be the product of the other two. These medians follow whichever modes still carry the heat, so more scattering can raise them.", "The carriers' speed along a direction is only its part that way, and the figures that name no direction are of the mean.", "Branches are counted from the lowest at each wavevector.", "The phonons' mesh has 1,386 wavevectors, and a listed mode's share of the heat is that of all its equivalent wavevectors together. The modes nearest Γ also stand for the longer waves that the mesh misses, so their shares, and those of the lowest frequencies, depend on the mesh. The four-phonon rates are sampled at random, so the lifetime and share of a mode that is scattered mostly that way can be far off.", "Tunnelling between branches is in the conductivity, and is left out of the shares of the heat and of the medians.", "Wavevectors q are in the reciprocal axes of the conventional cell. After ≡ comes the shortest equivalent one.", "The values leave out spin–orbit coupling.", "The remaining notes are on the crystal's structure and ground state.", "The gap in r²SCAN is typically 20 to 30% too narrow, by our tests."], "caution": "Some of these results are doubtful; see the notes after them.", "values": {"conductivity_W_per_m_K": 1.3, "conductivity_by_axis_W_per_m_K": {"a": 1.2, "b": 0.57, "c": 2.4}, "principal_conductivities_W_per_m_K": [0.57, 1.0, 2.5], "isotopically_pure_conductivity_W_per_m_K": 1.4, "conductivity_in_100_nm_grains_W_per_m_K": 1.2, "conductivity_by_axis_within_one_100_nm_grain_W_per_m_K": {"a": 1.1, "b": 0.51, "c": 2.1}, "frequency_below_which_heat_is_carried_in_100_nm_grains_cm-1": {"50%": 51, "90%": 344}, "percent_of_heat_by_the_lowest_three_branches_in_100_nm_grains": 49, "lattice_thermal_diffusivity_mm2_per_s": 0.92, "isochoric_heat_capacity_MJ_per_m3_K": 1.47, "heat_carriers": {"median_free_path_nm": 5.4, "median_speed_km_per_s": 1.9, "median_lifetime_ps": 4.1, "percent_of_heat_capacity_that_carries_half_the_heat": 3.5}, "heat_carriers_along_the_best_direction": {"median_speed_km_per_s": 1.9, "median_lifetime_ps": 3.2, "percent_of_heat_capacity_that_carries_half_the_heat": 2.4}, "heat_carriers_along_the_worst_direction": {"median_speed_km_per_s": 0.95, "median_lifetime_ps": 5.0, "percent_of_heat_capacity_that_carries_half_the_heat": 1.1}, "frequency_below_which_heat_is_carried_cm-1": {"50%": 43, "90%": 329}, "percent_of_heat_by_frequency_cm-1": {"0 to 50": 56, "50 to 100": 15, "100 to 150": 1, "150 to 200": 3, "200 to 250": 4, "250 to 300": 7, "300 to 350": 6, "350 to 400": 3, "400 to 450": 1, "over 450": 4}, "percent_of_heat_by_branch": {"1": 13, "2": 19, "3": 23, "4": 3, "5": 4, "6": 3, "7 to 24": 35}, "modes_that_carry_the_most_heat": [{"branch": 3, "at": "q = (1/9, 0, −1/11)", "equivalent_wavevectors": 2, "frequency_cm-1": 23, "speed_km_per_s": 4.1, "lifetime_ps": 36, "percent_of_heat": 3.1}, {"branch": 3, "at": "q = (1/9, 1/7, −1/11)", "equivalent_wavevectors": 4, "frequency_cm-1": 26, "speed_km_per_s": 3.8, "lifetime_ps": 15, "percent_of_heat": 1.8}, {"branch": 3, "at": "q = (0, 0, 1/11)", "equivalent_wavevectors": 2, "frequency_cm-1": 26, "speed_km_per_s": 4.0, "lifetime_ps": 18, "percent_of_heat": 1.4}, {"branch": 3, "at": "q = (0, 1/7, 1/11)", "equivalent_wavevectors": 4, "frequency_cm-1": 28, "speed_km_per_s": 3.7, "lifetime_ps": 12, "percent_of_heat": 1.3}, {"branch": 3, "at": "q = (1/9, 0, 0)", "equivalent_wavevectors": 2, "frequency_cm-1": 17, "speed_km_per_s": 3.2, "lifetime_ps": 24, "percent_of_heat": 1.2}, {"branch": 3, "at": "q = (1/9, 1/7, 0)", "equivalent_wavevectors": 4, "frequency_cm-1": 20, "speed_km_per_s": 3.0, "lifetime_ps": 16, "percent_of_heat": 1.1}, {"branch": 2, "at": "q = (0, 0, 1/11)", "equivalent_wavevectors": 2, "frequency_cm-1": 15, "speed_km_per_s": 2.4, "lifetime_ps": 40, "percent_of_heat": 1.1}, {"branch": 16, "at": "q = (1/9, 0, 0)", "equivalent_wavevectors": 2, "frequency_cm-1": 308, "speed_km_per_s": 31, "lifetime_ps": 0.46, "percent_of_heat": 1.0}], "heat_capacity_weighted_anharmonic_linewidth_percent_of_frequency": 4.2, "cubic_forces_at_classical_thermal_displacements_percent_of_harmonic": 19, "four_phonon_percent_of_heat_carrying_phonons_scattering": 24, "tunnelling_percent_of_conductivity": 10}, "structure": {"cell": {"a": 8.119, "b": 10.004, "c": 5.583, "beta": 121.77}, "sites": [["Cs", "4e", 0, 0.1478, 0.25], ["Sb", "4e", 0, 0.5797, 0.25], ["O", "8f", 0.1706, 0.4577, 0.2012]], "relaxed_in": "r²SCAN", "starting_structure": "a measured one from the Crystallography Open Database"}, "ground_state": {"method": "r²SCAN", "program": "dft", "energy_above_hull_meV_per_atom": 0, "magnetic_order": "none"}, "notes_on_the_results": {"notes": ["The direction of the lowest principal value lies along b.", "The conductivity would be 37% higher without four-phonon scattering, and 1% lower in the relaxation-time approximation.", "Our own correction for the longest sound waves, which phono3py's mesh samples poorly, gives 8% of the conductivity.", "The grains' walls are taken to scatter every phonon. The conductivity in grains includes 0.14 W/(m K) of tunnelling, which was calculated again with the walls' scattering added to the modes' widths. The values by axis within one grain include tunnelling.", "Tunnelling isn't calculated again for the mean values without four-phonon scattering and with one isotope of each element, but is held at 0.14 W/(m K).", "By the fitted force constants, the lowest optical mode at Γ is 50 cm⁻¹, with 63% of its kinetic energy on Sb and 32% on O; and the lowest mode of the waves that double the cell, at the zone-boundary point q = (1, 0, 0) ≡ (0, 1, 0), is 28 cm⁻¹, with 44% of its kinetic energy on Sb, 44% on Cs and 12% on O. Under 40 cm⁻¹ the fit can be off by tens of cm⁻¹, and can hide a weak instability. A mode can be low because its atoms are heavy, so these shares needn't show which atom is held most loosely.", "At 300 K its phonons are strongly damped. Heat then also shifts their frequencies, which is left out, and can change the value by a third or more.", "A separate calculation of its harmonic spectrum, by frozen waves, found no imaginary mode at its own wavevectors."]}, "run_times": {"this_property": ["Drawing of randomly displaced supercells: 2 s on 4 vCPUs (AMD EPYC).", "r²SCAN single point, 170 runs: from 8 s (24 atoms, 4 k-points) to 26 s (40 atoms, 6 k-points) on 4 vCPUs (AMD EPYC), summing to 45 min.", "r²SCAN single point, 12 runs (40 atoms): from 8 s to 12 s (both of those: 2×2×2 k-mesh) on 16 vCPUs (AMD EPYC), summing to 1.8 min.", "r²SCAN DFPT permittivity and Born charges with their ground state (8 atoms, 80 k-points, further k-points of its own for the field's response): 12 s on 16 vCPUs (AMD EPYC).", "phono3py and FourPhonon, phonon Boltzmann transport with three-phonon scattering and randomly sampled four-phonon processes, after a fit of force constants to given forces (8 atoms, 1,386 three-phonon q-points): 7.4 min on 16 vCPUs (AMD EPYC).", "Together these used 5.5 vCPU-hours."]}}